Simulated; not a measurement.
{"formula": "Tl3AmS3", "space_group": "P2_1/m", "property": "Bader charges", "method": {"name": "r²SCAN+rVV10, with Bader's analysis of the density", "program": "our DFT code", "known_error": "In our tests on over 100 crystals, our DFT code's and VASP's mean charges of an element differed by 0.01 e in the median, and by about 0.3 e at most, in perchlorates, where our DFT code's match a calculation with all the electrons."}, "notes": ["Sites are numbered by element in the order of the structure's list, and are given only where an element's atoms differ by 0.05 e or more.", "A Bader charge is not an oxidation state: in a salt it's usually smaller, and in an alloy it also counts how the atoms share the space.", "Our own script averages the atoms' charges, and gives any maximum of the density on a bond between two like atoms of a non-metal or metalloid to those atoms.", "Electrons between the atoms, as in an electride, count as an atom's unless the density has a maximum there.", "The values leave out spin–orbit coupling.", "The remaining notes are on the crystal's structure and ground state.", "Nearly all the compounds of Am from which the hull is built are copies of like elements' compounds, so a missing competing phase is likelier than usual.", "A partly filled 5f shell has several states in r²SCAN, and a calculation can end in one that is up to 0.1 eV per atom above the lowest, with another gap and another ranking of the magnetic orders. In our tests against measurement, r²SCAN bound trivalent americium too weakly, by about 0.8 eV for each Am atom, and tetravalent by 0.4. So it can make americium divalent where it really isn't.", "The ground state's moments on americium are the spins alone, without the orbital moments that spin–orbit coupling brings. In trivalent americium, the usual kind, the orbital moment cancels the spin, so americium may really have no moment.", "r²SCAN puts the filled 5f levels of americium too high and the empty ones too low, which can close a gap, and then makes its magnetic order unreliable.", "r²SCAN+rVV10 can give a metal moments that are too large, or that the real one lacks, and can choose the wrong order."], "caution": "The crystal's structure or ground state is in some doubt; see the notes after the results.", "values": {"mean_charges_e": {"Tl": 0.52, "Am": 1.71, "S": -1.09}, "charges_of_unlike_sites_e": {"Tl1": 0.55, "Tl2": 0.49, "Tl3": 0.53, "S1": -1.1, "S2": -1.04, "S3": -1.14}, "mean_basin_volumes_Å3": {"Tl": 34.0, "Am": 19.9, "S": 27.2}}, "structure": {"cell": {"a": 8.516, "b": 4.103, "c": 11.742, "beta": 96.66}, "sites": [["Tl", "2e", 0.1089, 0.25, 0.3538], ["Tl", "2e", 0.1745, 0.25, 0.857], ["Tl", "2e", 0.6621, 0.25, 0.8818], ["Am", "2e", 0.615, 0.25, 0.3824], ["S", "2e", 0.1644, 0.25, 0.6057], ["S", "2e", 0.5829, 0.25, 0.1453], ["S", "2e", 0.6058, 0.25, 0.6176]], "relaxed_in": "r²SCAN+rVV10", "starting_structure": "a guess, made by putting other elements into another crystal's structure, with its cell estimated from like compounds, by learned potentials and a fit to DFT's volumes"}, "ground_state": {"method": "r²SCAN+rVV10", "program": "our DFT code", "energy_above_hull_meV_per_atom": 4, "magnetic_order": "ferromagnetic", "kind_of_order_is_decided_in_this_method": false}, "notes_on_the_results": {"notes": ["The remaining notes are on the crystal's structure and ground state.", "The magnetic order is undecided, since the lowest states are too close to rank with confidence."]}, "run_times": {"this_property": ["Our DFT code, r²SCAN+rVV10 single point with Bader charges (14 atoms, 240 k-points, spin-polarised): 3.0 min on 16 vCPUs (Intel Xeon)."]}}